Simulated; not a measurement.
{"formula": "PaI2Br2", "space_group": "Pbam", "property": "magnetic ground state among collinear orders", "method": {"name": "r²SCAN+rVV10", "program": "dft", "known_error": "On compounds of Ce, Yb and the actinides in our tests, it told rightly whether a magnet has a net moment or is an antiferromagnet in 29 of 41, and gave moments to 30 of 43 that have no magnetic order. Its competing phases and elements may have used any of our builds. Put on one zero, their energies agreed within 0.13 meV per atom in nine of ten, but about one magnetic run in fifty ended in another state."}, "notes": ["The moments are spins alone, and a site's is that within a sphere whose radius is about 0.4 of its atom's shortest bond.", "The values with spin–orbit coupling rest on a further run, with no atom moved and the spins started along c. All the others leave it out.", "Few compounds of Pa have been made, so a missing competing phase is likelier than usual.", "A partly filled 5f shell has several states in r²SCAN, and a calculation can end in one that is up to 0.1 eV per atom above the lowest, with another gap and another ranking of the magnetic orders.", "The moments on protactinium are the spins alone, without the orbital moment, which opposes the spin and is usually as large or larger. The real moments on protactinium, and their order, may be quite different, or they may vanish.", "r²SCAN puts the filled 5f levels of protactinium too high and the empty ones too low, so the real gap may be much wider than r²SCAN's, as it was by 1.5 to 2 eV in our tests of three dioxides.", "The ground state's two gaps alone don't show whether spin–orbit coupling has inverted the bands.", "With spin–orbit coupling a gap in r²SCAN+rVV10 is usually too narrow, unless the bands are inverted, so it needn't be nearer the real one than the gap without."], "caution": "Some of these results are doubtful; see the notes after them.", "structure": {"cell": {"a": 6.672, "b": 13.603, "c": 4.375}, "sites": [["Pa", "2a", 0, 0, 0], ["I", "4h", 0.2544, 0.1015, 0.5], ["Br", "4g", 0.2436, 0.3468, 0]], "relaxed_in": "r²SCAN+rVV10", "starting_structure": "a calculated one from the Open Quantum Materials Database"}, "values": {"magnetic_order": "ferromagnetic", "kind_of_order_is_decided_in_this_method": false, "net_moment_μB_per_formula_unit": 1.0, "magnetisation_T": 0.059, "site_moments_μB": {"Pa": 0.87}, "with_spin_orbit": {"sizes_of_spin_moments_μB": {"Pa": 0.76}, "net_spin_moment_μB_per_formula_unit": 0.9}, "without_it_on_the_same_k_points": {"sizes_of_spin_moments_μB": {"Pa": 0.87}, "net_spin_moment_μB_per_formula_unit": 1.0}, "list_of_orders": [{"order": "parallel spins", "energy_meV_per_magnetic_atom": 0}, {"order": "spins opposed in none of the Pa–Pa pairs at 4.38 Å, all at 6.67 Å and half at 7.58 Å", "energy_meV_per_magnetic_atom": 0.0}, {"order": "spins opposed in none of the Pa–Pa pairs at 4.38 Å, none at 6.67 Å and half at 7.58 Å", "energy_meV_per_magnetic_atom": 0.0}, {"order": "spins opposed in none of the Pa–Pa pairs at 4.38 Å, none at 6.67 Å and all at 7.58 Å", "energy_meV_per_magnetic_atom": 0.1}, {"order": "spins opposed in all of the Pa–Pa pairs at 4.38 Å, none at 6.67 Å and half at 7.58 Å", "energy_meV_per_magnetic_atom": 4.1}]}, "ground_state": {"method": "r²SCAN+rVV10", "program": "dft", "energy_above_hull_meV_per_atom": 55}, "notes_on_the_results": {"notes": ["By their coarse meshes of k-points, the list's energies can be several meV off.", "The crystal's relaxation moved far from the starting structure.", "The magnetic order is undecided, since the lowest states are too close to rank with confidence. One of them has opposed spins and no net moment, and the values are for another.", "This is the lowest state found from 15 collinear starts. The list's distances and energies, per Pa, are from rougher runs with fewer k-points, on the structure relaxed from parallel spins. With the full k-points, and relaxed only where that promised a gain, the best other state lies within 0.1 meV per Pa of it. The list leaves out further states, from +5.1 up."]}}